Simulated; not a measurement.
{"formula": "WO3", "space_group": "P-42_1m", "property": "elastic stiffness", "method": {"name": "r²SCAN, from the stresses under small strains with the atoms relaxed, at 0 K", "program": "dft", "known_error": "In our tests of r²SCAN on semiconductors and insulators without moments, the bulk modulus was typically 6% from the measured one (167 crystals), and the shear modulus 4%, mostly too high (57)."}, "notes": ["The values leave out spin–orbit coupling.", "The remaining notes are on the crystal's structure and ground state.", "The gap in r²SCAN is typically 20 to 30% too narrow, by our tests."], "caution": "Some of these results are doubtful; see the notes after them.", "structure": {"cell": {"a": 7.563, "c": 3.901}, "sites": [["W", "4e", 0.2309, 0.7309, 0.0598], ["O", "4e", 0.2438, 0.7438, 0.5093], ["O", "8f", 0.0057, 0.2509, 0.005]], "relaxed_in": "r²SCAN", "starting_structure": "a calculated one from the Materials Project"}, "values": {"bulk_modulus_GPa": null, "shear_modulus_GPa": null, "young_modulus_GPa": null, "poisson_ratio": null, "elastically_stable": null, "elastic_constants_GPa": null, "density_g_per_cm3": 6.9}, "measured": ["Measured on WO3 (γ, monoclinic, distorted ReO3 type, P21/c): density 7.21 g/cm³ (295 K).", "Measured on WO3 (P21/c): density 7.16 g/cm³ (crystalline, approximate)."], "ground_state": {"method": "r²SCAN", "program": "dft", "energy_above_hull_meV_per_atom": 0, "magnetic_order": "none"}, "notes_on_the_results": {"notes": ["A strain of about 1% moves atoms by up to 0.22 Å, too far for the stresses to be taken as linear in it, so there are no reliable elastic constants. The crystal is very soft along that motion, or unstable. Atoms of the site O2, counting that element's sites in the structure's order, move furthest, one of them roughly along b, under the strain ε₂ = −1%, ε₅ = −1.5% (x along a and y in the plane of a and b).", "A linear fit to the stresses all the same gives, in GPa, C₁₁ = 44.7, C₁₂ = 84.9, C₁₃ = 108, C₃₃ = 189, C₄₄ = 62.1, C₆₆ = 73.2 (atoms relaxed under strains of about 1%, x along a and y in the plane of a and b). By those the crystal would be mechanically unstable. These numbers may be far off, and don't count as results."]}, "run_times": {"this_property": ["r²SCAN relaxation in a fixed cell for the elastic constants, 4 runs (16 atoms, 80 k-points): from 20 s (6 steps) to 74 s (14 steps) on 16 vCPUs (AMD EPYC), summing to 2.8 min."]}}